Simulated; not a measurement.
{"formula": "Sr4CaO5", "space_group": "I4/m", "property": "elastic stiffness", "method": {"name": "r²SCAN, from the stresses under strains of about 1% with the atoms relaxed, at 0 K", "program": "dft", "known_error": "In our tests of r²SCAN on semiconductors and insulators without moments, the bulk modulus was typically 6% from the measured one (167 crystals), and the shear modulus 4%, mostly too high (57)."}, "notes": ["The constants are the independent ones, in Voigt's notation, with x along a and y in the plane of a and b.", "The first three moduli are a polycrystal's, as Hill's means of Reuss's and Voigt's bounds, and they give the sound speeds and the Debye temperature. The hydrostatic bulk modulus is a single crystal's, in the limit of zero pressure. The minimum conductivity is Cahill's estimate of what vibrations alone would carry in the same solid fully disordered, at high temperature, and isn't the crystal's.", "An elastically stable crystal can still have unstable vibrations.", "The remaining notes are on the crystal's structure and ground state.", "The gap in r²SCAN is typically 20 to 30% too narrow, by our tests."], "values": {"bulk_modulus_GPa": 97.0, "shear_modulus_GPa": 62.7, "young_modulus_GPa": 155, "poisson_ratio": 0.23, "elastically_stable": true, "elastic_constants_GPa": {"C11": 186, "C12": 55.0, "C13": 50.4, "C33": 189, "C44": 58.2, "C66": 62.9, "C16": 5.1}, "density_g_per_cm3": 4.73, "hydrostatic_bulk_modulus_GPa": 97.0, "bulk_modulus_bounds_GPa": [97.0, 97.0], "shear_modulus_bounds_GPa": [62.5, 62.9], "universal_anisotropy_index": 0.03, "bulk_over_shear_modulus": 1.55, "young_moduli_along_x_y_z_GPa": [162, 162, 168], "linear_compressibilities_along_x_y_z_per_TPa": [3.42, 3.42, 3.47], "longitudinal_sound_speed_km_per_s": 6.18, "transverse_sound_speed_km_per_s": 3.64, "mean_sound_speed_km_per_s": 4.03, "debye_temperature_K": 471, "minimum_lattice_thermal_conductivity_W_per_m_K": 1.2}, "structure": {"cell": {"a": 8.044, "c": 5.101}, "sites": [["Sr", "8h", 0.2021, 0.3995, 0], ["Ca", "2a", 0, 0, 0], ["O", "2b", 0, 0, 0.5], ["O", "8h", 0.0952, 0.7102, 0]], "relaxed_in": "r²SCAN", "starting_structure": "a calculated one from the Alexandria database"}, "ground_state": {"method": "r²SCAN", "program": "dft", "energy_above_hull_meV_per_atom": 20, "magnetic_order": "none"}, "run_times": {"this_property": ["r²SCAN relaxation in a fixed cell for the elastic constants, 4 runs (10 atoms, 108 k-points, 3 steps): 6 to 9 s each on 16 vCPUs (AMD EPYC), summing to 30 s."]}}